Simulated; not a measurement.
{"formula": "TlAgSbTe3", "space_group": "P2_1/m", "property": "Bader charges", "method": {"name": "r²SCAN+rVV10, with Bader's analysis of the density", "program": "our DFT code", "known_error": "In our tests on over 100 crystals, our DFT code's and VASP's mean charges of an element differed by 0.01 e in the median, and by about 0.3 e at most, in perchlorates, where our DFT code's match a calculation with all the electrons."}, "notes": ["Sites are numbered by element in the order of the structure's list, and are given only where an element's atoms differ by 0.05 e or more.", "A Bader charge is not an oxidation state: in a salt it's usually smaller, and in an alloy it also counts how the atoms share the space.", "Our own script averages the atoms' charges, and gives any maximum of the density on a bond between two like atoms of a non-metal or metalloid to those atoms.", "Electrons between the atoms, as in an electride, count as an atom's unless the density has a maximum there.", "The values leave out spin–orbit coupling."], "values": {"mean_charges_e": {"Tl": 0.46, "Ag": 0.1, "Sb": 0.66, "Te": -0.41}, "charges_of_unlike_sites_e": {"Te1": -0.44, "Te2": -0.44, "Te3": -0.34}, "mean_basin_volumes_Å3": {"Tl": 30.1, "Ag": 20.0, "Sb": 24.0, "Te": 37.7}}, "structure": {"cell": {"a": 9.246, "b": 4.249, "c": 9.822, "beta": 104.06}, "sites": [["Tl", "2e", 0.191, 0.25, 0.2591], ["Ag", "2e", 0.0665, 0.25, 0.5858], ["Sb", "2e", 0.6701, 0.25, 0.1362], ["Te", "2e", 0.1068, 0.25, 0.8834], ["Te", "2e", 0.5537, 0.25, 0.8271], ["Te", "2e", 0.7496, 0.25, 0.4603]], "relaxed_in": "r²SCAN+rVV10", "starting_structure": "a calculated one from the Alexandria database"}, "ground_state": {"method": "r²SCAN+rVV10", "program": "our DFT code", "energy_above_hull_meV_per_atom": 44, "magnetic_order": "none"}, "run_times": {"this_property": ["Our DFT code, r²SCAN+rVV10 single point with Bader charges (12 atoms, 240 k-points): 89 s on 16 vCPUs (Intel Xeon)."]}}